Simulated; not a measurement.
{"series": "Permittivity and gap: rock-salt MgO with n times 1 Ca for Mg, with its cations in a quasi-random order, stress-free", "what_changes": "the share", "about": "These values are gathered from the members' own records, and the series may have further members that aren't given here. A pair of members is compared in the methods that have both. The methods disagree on it if two put it in opposite orders, each by more than any stated margin, and it's otherwise too close to tell if one is within that margin. Signs are counted likewise. A percentage is null where the mean size is within the margin. Agreement between methods doesn't show that they're right.", "quantities": [{"quantity": "1000 over the mean static permittivity", "methods_and_checks": [{"for": ["n = 0"], "about": "DFT in VASP at 0 K, in small ordered cells, from structures that the learned potential PET-MAD proposed. Each functional has its own relaxations. Of the checks against measurements that bear on such cells, r²SCAN+rVV10 passed 2 and missed none, as the members' records say. Measured films of about Mg₁₃Be₃O₁₆ have a permittivity of 18 (Lee and others), nearly twice MgO's, which this method misses: r²SCAN+rVV10 gives about 9.6, against MgO's 9.5."}, {"for": ["n = 1 in 16 formula units, Mg₁₅CaO₁₆", "n = 2 in 16 formula units, Mg₁₄Ca₂O₁₆", "n = 4 in 16 formula units, Mg₁₂Ca₄O₁₆", "n = 8 in 16 formula units, Mg₈Ca₈O₁₆"], "about": "DFT in VASP at 0 K, in small ordered cells, from structures that the learned potential PET-MAD proposed. Each functional has its own relaxations. Of the checks against measurements that bear on such cells, r²SCAN+rVV10 passed 2 and missed 1, as the members' records say. It missed the check of changes with doping and alloying. A doped cell is one arrangement in one shape of cell, either of which can decide the sign of a change. Measured films of about Mg₁₃Be₃O₁₆ have a permittivity of 18 (Lee and others), nearly twice MgO's, which this method misses: r²SCAN+rVV10 gives about 9.6, against MgO's 9.5."}], "members": [{"member": "n = 0", "r²SCAN+rVV10": 105.7, "PBEsol": 99.1, "LDA": 106.3}, {"member": "n = 1 in 16 formula units, Mg₁₅CaO₁₆", "r²SCAN+rVV10": 95.9, "PBEsol": 90.1, "LDA": 96.7}, {"member": "n = 2 in 16 formula units, Mg₁₄Ca₂O₁₆", "r²SCAN+rVV10": 87.2, "PBEsol": 82.4, "LDA": 88.6}, {"member": "n = 4 in 16 formula units, Mg₁₂Ca₄O₁₆", "note": "As the cell repeats, its added Ca atoms form endless rows of sites under 4 Å apart.", "r²SCAN+rVV10": 69.8, "PBEsol": 67.2, "LDA": 72.6}, {"member": "n = 8 in 16 formula units, Mg₈Ca₈O₁₆", "note": "As the cell repeats, its added Ca atoms form an endless network of sites under 4 Å apart. By formal charges, its ions' shifts give a polarisation in µC/cm² of 1 in r²SCAN+rVV10, 0.5 in PBEsol and 0.4 in the LDA. Its own record lists a doubt.", "r²SCAN+rVV10": 36.8, "PBEsol": 40.9, "LDA": 46.5}], "agreement": {"margin": 0.8, "all methods": {"on_each_member's_sign": {"agree": 5, "disagree": 0}, "on_each_pair's_order": {"agree": 10, "disagree": 0}}, "PBEsol against r²SCAN+rVV10": {"on_each_member's_sign": {"agree": 5, "disagree": 0}, "on_each_pair's_order": {"agree": 10, "disagree": 0}, "mean_difference": -3.14, "mean_absolute_difference_as_percent_of_the_mean_size": 6.0, "mean_absolute_difference_in_changes_between_members_as_percent_of_their_mean_size": 15.0}, "LDA against r²SCAN+rVV10": {"on_each_member's_sign": {"agree": 5, "disagree": 0}, "on_each_pair's_order": {"agree": 10, "disagree": 0}, "mean_difference": 3.06, "mean_absolute_difference_as_percent_of_the_mean_size": 3.9, "mean_absolute_difference_in_changes_between_members_as_percent_of_their_mean_size": 12.3}}}, {"quantity": "the permittivity between fields of ±1 MV/cm along the most polarisable axis", "methods_and_checks": [{"for": ["n = 0"], "about": "DFT in VASP at 0 K, in small ordered cells, from structures that the learned potential PET-MAD proposed. Each functional has its own relaxations. For such cells it has no check against measurements."}, {"for": ["n = 1 in 16 formula units, Mg₁₅CaO₁₆", "n = 2 in 16 formula units, Mg₁₄Ca₂O₁₆", "n = 4 in 16 formula units, Mg₁₂Ca₄O₁₆", "n = 8 in 16 formula units, Mg₈Ca₈O₁₆"], "about": "DFT in VASP at 0 K, in small ordered cells, from structures that the learned potential PET-MAD proposed. Each functional has its own relaxations. For such cells it has no check against measurements. A doped cell is one arrangement in one shape of cell, either of which can decide the sign of a change."}], "members": [{"member": "n = 0", "r²SCAN+rVV10": 9.47, "PBEsol": 10.1, "LDA": 9.4}, {"member": "n = 1 in 16 formula units, Mg₁₅CaO₁₆", "r²SCAN+rVV10": 10.4, "PBEsol": 11.1, "LDA": 10.3}, {"member": "n = 2 in 16 formula units, Mg₁₄Ca₂O₁₆", "r²SCAN+rVV10": 11.6, "PBEsol": 12.2, "LDA": 11.4}, {"member": "n = 4 in 16 formula units, Mg₁₂Ca₄O₁₆", "note": "As the cell repeats, its added Ca atoms form endless rows of sites under 4 Å apart.", "r²SCAN+rVV10": 15.6, "PBEsol": 16.3, "LDA": 14.9}, {"member": "n = 8 in 16 formula units, Mg₈Ca₈O₁₆", "note": "As the cell repeats, its added Ca atoms form an endless network of sites under 4 Å apart. Its own record lists a doubt.", "r²SCAN+rVV10": 31.3, "PBEsol": 26.6, "LDA": 23.5}], "agreement": {"margin": 0.7, "all methods": {"on_each_member's_sign": {"agree": 5, "disagree": 0}, "on_each_pair's_order": {"agree": 10, "disagree": 0}}, "PBEsol against r²SCAN+rVV10": {"on_each_member's_sign": {"agree": 5, "disagree": 0}, "on_each_pair's_order": {"agree": 10, "disagree": 0}, "mean_difference": -0.414, "mean_absolute_difference_as_percent_of_the_mean_size": 9.4, "mean_absolute_difference_in_changes_between_members_as_percent_of_their_mean_size": 22.3}, "LDA against r²SCAN+rVV10": {"on_each_member's_sign": {"agree": 5, "disagree": 0}, "on_each_pair's_order": {"agree": 10, "disagree": 0}, "mean_difference": -1.77, "mean_absolute_difference_as_percent_of_the_mean_size": 11.3, "mean_absolute_difference_in_changes_between_members_as_percent_of_their_mean_size": 32.9}}}, {"quantity": "the gap, in eV", "methods_and_checks": [{"for": ["n = 0"], "about": "DFT in VASP at 0 K, in small ordered cells, from structures that the learned potential PET-MAD proposed. Each functional has its own relaxations, but for the hybrids and any G₀W₀, which are on the r²SCAN+rVV10 structures. Of the checks against measurements that bear on such cells, HSE06 passed 1 and missed none, as the members' records say."}, {"for": ["n = 1 in 16 formula units, Mg₁₅CaO₁₆", "n = 2 in 16 formula units, Mg₁₄Ca₂O₁₆", "n = 4 in 16 formula units, Mg₁₂Ca₄O₁₆", "n = 8 in 16 formula units, Mg₈Ca₈O₁₆"], "about": "DFT in VASP at 0 K, in small ordered cells, from structures that the learned potential PET-MAD proposed. Each functional has its own relaxations, but for the hybrids and any G₀W₀, which are on the r²SCAN+rVV10 structures. Of the checks against measurements that bear on such cells, HSE06 passed 1 and missed none, as the members' records say. A doped cell is one arrangement in one shape of cell, either of which can decide the sign of a change."}], "members": [{"member": "n = 0", "r²SCAN+rVV10": 5.75, "PBEsol": 4.65, "LDA": 5.04, "HSE06": 6.66, "dielectric-dependent hybrid": 8.11, "G₀W₀": 7.8}, {"member": "n = 1 in 16 formula units, Mg₁₅CaO₁₆", "r²SCAN+rVV10": 5.55, "PBEsol": 4.49, "LDA": 4.87, "HSE06": 6.46, "dielectric-dependent hybrid": 7.8}, {"member": "n = 2 in 16 formula units, Mg₁₄Ca₂O₁₆", "r²SCAN+rVV10": 5.4, "PBEsol": 4.39, "LDA": 4.75, "HSE06": 6.31, "dielectric-dependent hybrid": 7.58}, {"member": "n = 4 in 16 formula units, Mg₁₂Ca₄O₁₆", "note": "As the cell repeats, its added Ca atoms form endless rows of sites under 4 Å apart.", "r²SCAN+rVV10": 5.11, "PBEsol": 4.16, "LDA": 4.47, "HSE06": 6.02, "dielectric-dependent hybrid": 7.16}, {"member": "n = 8 in 16 formula units, Mg₈Ca₈O₁₆", "note": "As the cell repeats, its added Ca atoms form an endless network of sites under 4 Å apart. Its own record lists a doubt.", "r²SCAN+rVV10": 4.87, "PBEsol": 4.02, "LDA": 4.3, "HSE06": 5.77, "dielectric-dependent hybrid": 6.74}], "agreement": {"margin": 0.02, "all methods": {"on_each_member's_sign": {"agree": 5, "disagree": 0}, "on_each_pair's_order": {"agree": 10, "disagree": 0}}, "PBEsol against r²SCAN+rVV10": {"on_each_member's_sign": {"agree": 5, "disagree": 0}, "on_each_pair's_order": {"agree": 10, "disagree": 0}, "mean_difference": -0.994, "mean_absolute_difference_as_percent_of_the_mean_size": 18.6, "mean_absolute_difference_in_changes_between_members_as_percent_of_their_mean_size": 27.7}, "LDA against r²SCAN+rVV10": {"on_each_member's_sign": {"agree": 5, "disagree": 0}, "on_each_pair's_order": {"agree": 10, "disagree": 0}, "mean_difference": -0.65, "mean_absolute_difference_as_percent_of_the_mean_size": 12.2, "mean_absolute_difference_in_changes_between_members_as_percent_of_their_mean_size": 14.5}, "HSE06 against r²SCAN+rVV10": {"on_each_member's_sign": {"agree": 5, "disagree": 0}, "on_each_pair's_order": {"agree": 10, "disagree": 0}, "mean_difference": 0.908, "mean_absolute_difference_as_percent_of_the_mean_size": 17.0, "mean_absolute_difference_in_changes_between_members_as_percent_of_their_mean_size": 0.9}, "dielectric-dependent hybrid against r²SCAN+rVV10": {"on_each_member's_sign": {"agree": 5, "disagree": 0}, "on_each_pair's_order": {"agree": 10, "disagree": 0}, "mean_difference": 2.14, "mean_absolute_difference_as_percent_of_the_mean_size": 40.1, "mean_absolute_difference_in_changes_between_members_as_percent_of_their_mean_size": 53.6}}}]}